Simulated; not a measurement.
{"formula": "Mg2HgSe3", "space_group": "Cc", "property": "phonon spectrum", "method": {"name": "harmonic phonons by finite displacements in r²SCAN+rVV10", "program": "The DFT code for the forces and phonopy 4.13 for the dynamical matrices, with our own scripts for the force constants, their interpolation and the sums", "known_error": "In our tests of r²SCAN on insulators without moments, the highest optical frequency at Γ, without any longitudinal shift, was typically 1.3% from the measured one (91 crystals) and the entropy at 298 K 1.2% (62), with nine in ten within about 6 and 4%, but one soft polar mode was 30% too low. Those tests had phonopy's usual interpolation, and not this one, which hasn't been tested against measurement. It's least sure for the softest sound waves, which it can make too stiff or too soft, and so for the displacements, above all in layers, chains or molecules."}, "notes": ["The force constants are from frozen waves at 6 distinct wavevectors, on a superlattice that is at least 14 Å across.", "The LO–TO splitting is from Born charges and ε∞ found by perturbation theory with r²SCAN.", "The optical frequencies at Γ are without the shift of the longitudinal modes.", "The sums over the modes are given whether or not the crystal survives to each temperature, and leave out anharmonicity and thermal expansion.", "An instability between the calculated wavevectors could be missed, as could a weak one to a uniform strain.", "The Debye temperature is that of a Debye spectrum with the same mean frequency, and can lie far from the usual one, which rests on the sound waves.", "Wavevectors q are in the reciprocal axes of the conventional cell. After ≡ comes the shortest equivalent one.", "The values leave out spin–orbit coupling.", "The remaining notes are on the crystal's structure and ground state.", "The gap in r²SCAN+rVV10 is typically 20 to 30% too narrow, by our tests."], "structure": {"cell": {"a": 7.337, "b": 12.709, "c": 7.361, "beta": 109.6}, "sites": [["Mg", "4a", 0, 0.0821, 0], ["Mg", "4a", 0.0043, 0.2491, 0.5003], ["Hg", "4a", 0.0036, 0.4137, -0.0001], ["Se", "4a", 0.3707, 0.0876, 0.116], ["Se", "4a", 0.3745, 0.2571, 0.6309], ["Se", "4a", 0.3896, 0.4161, 0.1309]], "relaxed_in": "r²SCAN+rVV10", "starting_structure": "a calculated one from the Alexandria database"}, "values": {"has_imaginary_modes": false, "highest_frequency_cm-1": 325, "optical_frequencies_at_gamma_cm-1": [27, 28, 39, 41, 53, 61, 71, 77, 88, 92, 137, 137, 148, 149, 155, 159, 162, 163, 166, 167, 176, 272, 274, 274, 278, 280, 281, 282, 283, 286, 288, 289, 303], "highest_longitudinal_frequency_at_gamma_cm-1": 325, "frequencies_at_zone_boundary_cm-1": {"q = (1, 0, 0) ≡ (0, 1, 0)": [22, 27, 30, 31, 36, 38, 50, 56, 70, 74, 87, 91, 98, 108, 131, 142, 150, 155, 158, 162, 165, 169, 172, 173, 272, 274, 276, 279, 281, 281, 282, 286, 293, 298, 305, 315], "q = (1/2, 1/2, 0)": [24, 31, 33, 34, 41, 43, 55, 66, 76, 78, 87, 94, 101, 114, 132, 139, 150, 151, 155, 161, 163, 166, 168, 174, 272, 276, 277, 279, 280, 281, 285, 286, 289, 293, 300, 317], "q = (0, 0, 1/2)": [24, 24, 27, 27, 39, 39, 65, 65, 71, 71, 82, 82, 108, 108, 143, 143, 152, 152, 162, 162, 166, 166, 167, 167, 272, 272, 278, 278, 280, 280, 285, 285, 288, 288, 312, 312], "q = (1/2, 1/2, 1/2)": [25, 25, 30, 32, 40, 41, 56, 66, 69, 71, 74, 85, 111, 121, 127, 135, 148, 150, 157, 160, 164, 167, 172, 175, 273, 274, 276, 277, 280, 282, 284, 289, 296, 299, 308, 312], "q = (1, 0, 1/2) ≡ (0, 1, 1/2)": [27, 27, 34, 34, 44, 44, 66, 66, 75, 75, 85, 85, 119, 119, 133, 133, 143, 143, 158, 158, 165, 165, 171, 171, 275, 275, 276, 276, 280, 280, 288, 288, 294, 294, 308, 308]}, "dispersion_cm-1": {"(ζ, 0, 0)": {"ζ = 0": [0, 0, 0, 27, 28, 39, 41, 56, 61, 71, 77, 89, 92, 137, 141, 148, 150, 155, 159, 162, 163, 166, 171, 176, 272, 274, 275, 278, 280, 281, 283, 285, 288, 289, 303, 323], "ζ = 1/2*": [22, 26, 32, 34, 41, 44, 54, 59, 73, 82, 88, 93, 104, 118, 129, 145, 147, 151, 156, 160, 164, 166, 169, 173, 273, 275, 277, 278, 281, 283, 283, 285, 293, 294, 302, 313], "ζ = 1": [22, 27, 30, 31, 36, 38, 50, 56, 70, 74, 87, 91, 98, 108, 131, 142, 150, 155, 158, 162, 165, 169, 172, 173, 272, 274, 276, 279, 281, 281, 282, 286, 293, 298, 305, 315]}, "(0, ζ, 0)": {"ζ = 0": [0, 0, 0, 27, 28, 40, 41, 53, 64, 72, 77, 88, 92, 137, 138, 148, 149, 158, 159, 163, 166, 166, 167, 176, 273, 274, 274, 278, 280, 281, 282, 286, 288, 289, 302, 325], "ζ = 1/2*": [16, 25, 28, 34, 37, 40, 47, 53, 65, 71, 79, 83, 93, 127, 133, 143, 154, 155, 160, 160, 164, 170, 171, 174, 272, 274, 277, 279, 281, 281, 282, 287, 290, 295, 300, 320], "ζ = 1": [22, 27, 30, 31, 36, 38, 50, 56, 70, 74, 87, 91, 98, 108, 131, 142, 150, 155, 158, 162, 165, 169, 172, 173, 272, 274, 276, 279, 281, 281, 282, 286, 293, 298, 305, 315]}, "(0, 0, ζ)": {"ζ = 0": [0, 0, 0, 27, 29, 39, 44, 53, 61, 71, 77, 88, 92, 137, 139, 148, 152, 155, 162, 162, 166, 166, 167, 176, 272, 274, 274, 278, 280, 281, 283, 285, 288, 288, 303, 321], "ζ = 1/4*": [17, 17, 27, 29, 37, 38, 58, 61, 64, 73, 77, 84, 87, 133, 142, 149, 150, 151, 162, 162, 165, 166, 169, 171, 272, 273, 275, 279, 281, 283, 284, 285, 287, 289, 305, 318], "ζ = 1/2": [24, 24, 27, 27, 39, 39, 65, 65, 71, 71, 82, 82, 108, 108, 143, 143, 152, 152, 162, 162, 166, 166, 167, 167, 272, 272, 278, 278, 280, 280, 285, 285, 288, 288, 312, 312]}}, "density_of_states": {"bin_width_cm-1": 20, "percent_of_modes": [1, 13, 6, 10, 6, 2, 6, 10, 14, 0, 0, 0, 0, 12, 16, 5, 0]}, "mean_frequency_cm-1": 163, "mean_frequency_by_element_cm-1": {"Mg": 250, "Hg": 59, "Se": 139}, "debye_temperature_of_the_mean_frequency_K": 312, "widest_gap_cm-1": 96, "branch_groups": [{"branches": 24, "range_cm-1": [0, 176], "kinetic_energy_percent": {"Se": 66, "Hg": 25}}, {"branches": 12, "range_cm-1": [272, 325], "kinetic_energy_percent": {"Mg": 81, "Se": 18}}], "zero_point_energy_meV_per_atom": 30.2, "vibrational_free_energy_meV_per_atom": {"50 K": 29, "100 K": 23, "200 K": -1, "298 K": -36, "600 K": -185, "1000 K": -441}, "vibrational_entropy_J_per_K_mol_atoms": {"50 K": 7.3, "100 K": 16.0, "200 K": 29.2, "298 K": 38.2, "600 K": 55.1, "1000 K": 67.7}, "isochoric_heat_capacity_J_per_K_mol_atoms": {"50 K": 9.2, "100 K": 16.0, "200 K": 21.7, "298 K": 23.3, "600 K": 24.5, "1000 K": 24.8}, "isochoric_specific_heat_at_298_K_J_per_g_K": 0.288, "mean_on_site_force_constant_N_per_m": {"Mg": 99, "Hg": 69, "Se": 113}, "rms_displacement_along_one_axis_at_298_K_Å": {"Mg": 0.133, "Hg": 0.174, "Se": 0.127}, "rms_displacement_along_one_axis_at_0_K_Å": {"Mg": 0.062, "Hg": 0.047, "Se": 0.047}, "rms_displacement_by_axis_at_298_K_Å": {"Mg": {"a": 0.133, "b": 0.132, "c": 0.132}, "Hg": {"a": 0.171, "b": 0.175, "c": 0.176}, "Se": {"a": 0.127, "b": 0.126, "c": 0.128}}}, "ground_state": {"method": "r²SCAN+rVV10", "program": "dft", "energy_above_hull_meV_per_atom": 33, "magnetic_order": "none"}, "notes_on_the_results": {"notes": ["For the interpolation, each force constant, apart from the dipoles' part, which is summed by Ewald's method, is shared among its pair's periodic images, with weights that fall as the seventh power of their distance, and the shares are then adjusted to meet Born and Huang's conditions of rotational invariance and zero stress. That leaves the modes at the superlattice's own wavevectors as they were calculated.", "The zone's boundary is listed only where a wave doubles the cell. The softest mode there has 79% of its kinetic energy on Hg and 20% on Se, and moves the atoms mostly along c. Hg moves furthest.", "The dispersion's lines are in the reciprocal axes of the conventional cell, and run from Γ up to the wave that doubles the primitive cell. A point with * is interpolated, which is least sure for the lowest branches, and can make a real mode imaginary, or an imaginary one real. At ζ = 0 the longitudinal modes have their shift for that direction."]}, "run_times": {"this_property": ["r²SCAN+rVV10 single point (12 atoms, 96 k-points): 40 s on 4 vCPUs (AMD EPYC).", "r²SCAN+rVV10 single point, 162 runs: from 12 s (12 atoms, 96 k-points) to 54 s (24 atoms, 48 k-points) on 16 vCPUs, summing to 86 min.", "r²SCAN DFPT permittivity and Born charges with their ground state (12 atoms, 60 k-points, further k-points of its own for the field's response): 81 s on 16 vCPUs (AMD EPYC).", "phonopy, phonon spectrum and thermal properties from given force constants (12 atoms): 11 s on 4 vCPUs (Intel Xeon).", "phonopy, phonon spectrum and thermal properties from given force constants (12 atoms): 26 s on 1 vCPU (Intel Xeon).", "phonopy, phonon density of states from given force constants (12 atoms): 10 s on 1 vCPU (Intel Xeon).", "phonopy, phonon dispersion from given force constants (12 atoms): 1 s on 1 vCPU (Intel Xeon).", "Together these used 23 vCPU-hours."]}}